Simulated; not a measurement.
{"formula": "LuHCl2", "space_group": "P6_3/mmc", "property": "orbital make-up of the electronic states", "method": {"name": "r²SCAN+rVV10, with Löwdin's projections of the states", "program": "our DFT code", "known_error": "In our tests on 61 crystals, our DFT code and VASP agreed within 0.05 eV on a centre and 1 point on a share nine times in ten, but another choice of orbitals often changes a share by 10 to 60% of itself, and typically moves a centre by 0.1 eV, or by 0.3 for an early metal's d and 0.7 for a metal's p."}, "notes": ["Our DFT code projects the states on free atoms' orbitals, made orthogonal by Löwdin's method, and our own script averages over energy, so counts and shares are approximate.", "A shell's centre is the mean energy of the middle 80% of its filled states, over all its element's atoms, and its marks are the means around their 10% and 90% points. Its count includes its share of the bonds, so a formally empty shell has one too.", "Energies are from the valence-band top, and states are counted down to −12 eV, or −17 for Lu 5d and Cl 3p. A shell may have gaps between its marks, so its centre is a mean and needn't be a level. Weight in a distant band can pull a mark far out, and the centre too.", "The shares of the highest filled and the lowest empty state are means over any states that are degenerate with them. Those within 0.3 eV can differ, since a flatter band nearby can outweigh that state.", "The rest of the states lies in shells that aren't named, such as most elements' outer s, or in no orbital, as between the atoms. Most metals' empty p shells aren't projected on, so their neighbours' counts and shares take in part of that weight.", "The d shell of Lu is wide enough to take in part of the neighbours' states, so its weight in the filled states can be too high.", "r²SCAN puts Lu's filled 4f levels too high, so their centre is too shallow, and their share of the highest filled states can be too high.", "These states are calculated without spin–orbit coupling, which would split Lu 4f.", "The remaining notes are on the crystal's structure and ground state.", "The gap of a halide in r²SCAN+rVV10 is typically 25 to 35% too narrow, by our tests."], "values": {"filled_shells": {"Lu 5d": {"electrons_per_atom": 1.9, "centre_eV": null, "lower_mark_eV": null, "upper_mark_eV": -0.9}, "Lu 4f": {"electrons_per_atom": 14.0, "centre_eV": -3.24, "lower_mark_eV": -3.4, "upper_mark_eV": -3.0}, "H 1s": {"electrons_per_atom": 1.2, "centre_eV": -2.57, "lower_mark_eV": -4.9, "upper_mark_eV": -0.6}, "Cl 3p": {"electrons_per_atom": 5.3, "centre_eV": -2.71, "lower_mark_eV": -4.2, "upper_mark_eV": -1.5}}, "shares_within_0.3_eV_of_the_valence_band_top_percent": {"Cl 3p": 54, "H 1s": 29, "Lu 5d": 10, "Lu 4f": 5, "the rest": 2}, "shares_within_0.3_eV_of_the_conduction_band_bottom_percent": {"Lu 5d": 72, "Cl 3p": 13, "H 1s": 1, "the rest": 13}, "shares_of_the_highest_filled_state_percent": {"Cl 3p": 54, "H 1s": 32, "Lu 4f": 6, "Lu 5d": 5, "the rest": 3}, "shares_of_the_lowest_empty_state_percent": {"Lu 5d": 59, "H 1s": 6, "the rest": 34}}, "structure": {"cell": {"a": 3.615, "c": 12.968}, "sites": [["Lu", "2b", 0, 0, 0.25], ["H", "2c", "1/3", "2/3", 0.25], ["Cl", "4f", "1/3", "2/3", 0.6158]], "relaxed_in": "r²SCAN+rVV10", "starting_structure": "a calculated one from the Alexandria database"}, "ground_state": {"method": "r²SCAN+rVV10", "program": "our DFT code", "energy_above_hull_meV_per_atom": 0, "magnetic_order": "none"}, "notes_on_the_results": {"notes": ["Part of Lu 5d lies far down, among the s bands, which pull its lower mark down to −13.5 eV, and can pull its centre too, which comes out at −3.82 eV, so neither is given as a value."]}, "run_times": {"this_property": ["Our DFT code, r²SCAN+rVV10 single point with density of states (8 atoms, 192 k-points, 1,620-point k-mesh for the density of states): 8 s on 16 vCPUs (Intel Xeon)."]}}